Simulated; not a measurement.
{"formula": "Ta5CrMn4", "space_group": "P4/mmm", "property": "magnetocrystalline anisotropy and orbital moments", "method": {"name": "r²SCAN with spin–orbit coupling, in the projected form, by second variation, summed by tetrahedra", "program": "dft", "known_error": "On 20 ferromagnetic metals in our tests, given their measured structures and orders, it had the measured easy direction for 16 and the anisotropy constant within a factor of two for 10, but another order can reverse its sign. r²SCAN has no unique form for spins that can tilt. On 60 random magnets with small cells, in the DFT code but with smearing, older PAW data and coarser k-meshes, the spin–orbit part in its multicollinear form, which we trust less, differed from the projected form's by a median of 21%, and had the other sign for 6. In the projected form, second variation came within 10% of self-consistent runs for 56 of the 58 of those that had both."}, "notes": ["With so heavy an element, second variation can be a third off a self-consistent result.", "The anisotropy is for 0 K, and includes the dipolar energy. We haven't tested the orbital moments against measurements.", "An element's sites are numbered as they come in the structure.", "The remaining notes are on the crystal's structure and ground state.", "r²SCAN puts the magnetic metals Cr, Fe and Co too low in energy beside many of their compounds, so one that has been made can seem unstable, most of all where that element is among its competing phases.", "r²SCAN can give a metal moments that are too large, or that the real one lacks, and can choose the wrong order."], "structure": {"cell": {"a": 3.052, "c": 15.306}, "sites": [["Ta", "1a", 0, 0, 0], ["Ta", "2g", 0, 0, 0.1988], ["Ta", "2g", 0, 0, 0.3976], ["Cr", "1d", 0.5, 0.5, 0.5], ["Mn", "2h", 0.5, 0.5, 0.0992], ["Mn", "2h", 0.5, 0.5, 0.2977]], "relaxed_in": "r²SCAN", "starting_structure": "a calculated one from the Alexandria database"}, "values": {"anisotropy_constant_MJ_per_m3": 0.09, "anisotropy_energy_meV_per_magnetic_atom": 0.08, "easy_axis": "c", "direction_is_clear_of_the_k_point_error": true, "spin_magnetisation_T": 0.06, "orbital_moments_μB": {"spins along c": {"Ta2": -0.003, "Ta3": -0.016, "Cr": -0.025, "Mn1": 0.001, "Mn2": 0.005}, "spins along a": {"Ta2": -0.004, "Ta3": -0.015, "Cr": -0.019, "Mn1": 0.003, "Mn2": 0.007}}}, "ground_state": {"method": "r²SCAN", "program": "dft", "energy_above_hull_meV_per_atom": 17, "magnetic_order": "ferromagnetic", "kind_of_order_is_decided_in_this_method": false}, "notes_on_the_results": {"notes": ["Spin–orbit coupling is added to the collinear state by second variation. In r²SCAN the spin moments within atomic spheres are Ta3 −0.15, Cr 0.99, Mn2 0.13 μB.", "The easy axis is c. Spins at right angles to it, along a, cost 0.080 meV per magnetic atom more, so K = 0.090 MJ/m³, to within about 0.041 from the k-points and how they are summed.", "In meV per magnetic atom, the energy along a less that along c is made of +0.093 from spin–orbit coupling in second variation with smearing, −0.006 from removing the smearing and −0.007 from the dipolar fields between the atoms (without a sample's shape). Half the change in each element's spin–orbit energy is Ta +0.163, Cr −0.032, Mn −0.025. That splits what two elements cause together equally between them, and would add up to the first part if second order were exact.", "Orbital moments are means over a site's atoms, projected on orthogonalised (Löwdin) atomic orbitals, in second variation, and positive where parallel to the atom's spin.", "The anisotropy field 2|K|/M would be 3.64 T and the hardness 5.41, but no field, magnetic hardness or energy product is given as a value where μ₀M is under 0.2 T.", "The dipolar part is summed over the spin density of the run without spin–orbit coupling. It leaves out each atom's field on itself, taking an atom to be all the points that lie nearest to it.", "In its projected form, r²SCAN sees the spin density only along the direction that is being tested, so a tilt of the spins away from that direction has no exchange field.", "The finest k-mesh has 7,776 points. The directions' energies are summed on it by tetrahedra, which have no smearing but converge more slowly with the k-mesh. The density, the spin and orbital moments and the elements' shares have a Gaussian smearing of 0.1 eV. The PAW data and the cutoff, of 528 eV, are the defaults of the DFT code."]}, "run_times": {"this_property": ["r²SCAN single point (10 atoms, 288 k-points, spin-polarised): 40 s on 4 vCPUs (Intel Xeon).", "NumPy and SciPy, dipolar sum over the spin density: 6 s on 4 vCPUs (Intel Xeon).", "r²SCAN single point with force-theorem magnetic anisotropy, continued from the converged state, 2 runs (10 atoms, 288 k-points, spin-polarised): 11 min (2,304-point k-mesh for the non-self-consistent bands) and 15 min (7,776-point k-mesh for the non-self-consistent bands) on 4 vCPUs (Intel Xeon).", "Together these used 1.8 vCPU-hours."]}}